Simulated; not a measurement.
{"formula": "Ba2AgIn4Sn3", "space_group": "P-4m2", "property": "plasma frequency and Fermi velocity", "method": {"name": "r²SCAN", "program": "The DFT code and BoltzTraP2 26.3.1", "known_error": "In our tests on 28 metals, its plasma frequencies missed the measured ones by 13% in the median and were mostly too high, most of all in the magnets Fe and FeSn, at 1.7 and 2.6 times the measured."}, "notes": ["BoltzTraP2 interpolated the bands from 2990 irreducible k-points. The sums over the Fermi surface are at 300 K, without spin–orbit coupling. The plasma frequency is Drude's, unscreened. All electrons are taken to have one mean free path λ, which isn't calculated. Correlations that make electrons heavier are left out.", "The remaining notes are on the crystal's structure and ground state.", "r²SCAN puts grey tin, the reference for Sn, about 0.1 eV per atom too far below white tin, the metal (against the real difference in Mehl et al., arXiv:2010.07168). So a metal's formation energy can be about 0.1 eV too high for each Sn atom, as our fit to measured intermetallics also finds, with a wide scatter. That changes its energy above the hull only where elemental Sn is a competing phase."], "structure": {"cell": {"a": 5.127, "c": 11.557}, "sites": [["Ba", "2g", 0, 0.5, 0.2389], ["Ag", "1a", 0, 0, 0], ["In", "1c", 0.5, 0.5, 0.5], ["In", "1d", 0, 0, 0.5], ["In", "2g", 0, 0.5, 0.8807], ["Sn", "1b", 0.5, 0.5, 0], ["Sn", "2g", 0, 0.5, 0.6324]], "relaxed_in": "r²SCAN", "starting_structure": "a calculated one from the Alexandria database"}, "values": {"plasma_frequency_eV": 3.13, "rms_fermi_velocity_1e5_m_per_s": 5.24, "resistivity_times_mean_free_path_1e-16_ohm_m2": 31.9, "lowest_plasma_frequency_eV": 1.22, "highest_plasma_frequency_eV": 3.74, "resistivity_times_mean_free_path_along_best_axis_1e-16_ohm_m2": 23.5, "resistivity_times_mean_free_path_along_worst_axis_1e-16_ohm_m2": 113}, "ground_state": {"method": "r²SCAN", "program": "dft", "energy_above_hull_meV_per_atom": 59, "magnetic_order": "none"}, "notes_on_the_results": {"notes": ["The plasma frequency is 3.74 eV in the ab plane and 1.22 along c, with a root mean square of 3.13. On their own k-mesh, these sums have 0.42 states per eV and atom at the Fermi level.", "The resistivity times λ is 23.5 × 10⁻¹⁶ Ω m² in the ab plane and 113 along c, with a harmonic mean of 31.9."]}, "run_times": {"this_property": ["r²SCAN single point with band energies (10 atoms, 144 k-points, bands at 40 k-points): 30 s on 4 vCPUs (AMD EPYC).", "r²SCAN single point with band energies, 11 runs (10 atoms, 144 k-points): from 13 s (bands at 75 k-points) to 1.9 min (bands at 320 k-points) on 16 vCPUs, summing to 11 min.", "BoltzTraP2, band interpolation and Boltzmann transport, 6 runs (10 atoms, 5 bands): from 3 s (40 irreducible k-points) to 75 s (2,990 irreducible k-points) on 4 vCPUs (AMD EPYC), summing to 1.8 min.", "Together these used 3.0 vCPU-hours."]}}